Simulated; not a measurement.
{"formula": "TlPbBiCl6", "space_group": "P-31c", "property": "refractive index and optical absorption", "method": {"name": "r²SCAN+rVV10 by independent particles, moved to HSE06's gap, without excitons, local fields, phonons or spin–orbit coupling", "program": "dft", "known_error": "In our tests on 54 crystals with direct gaps over 1.2 eV, it missed the refractive index measured below the gap by 3% on average, while Abbe numbers were about a quarter too high, and absorption near the edge was often only half the measured."}, "notes": ["If p, d or f levels of Tl, Pb and Bi form a band edge, spin–orbit coupling mixes them, which can shrink the spread between polarisations.", "The onsets share the error of HSE06's gap. In our tests on ten halides of Tl or Pb, HSE06 without spin–orbit coupling missed the measured gap by 0.3 eV on average, either way.", "In our tests on five halides of Tl or Pb, HSE06's gap with the coupling was 0.4 to 1.0 eV narrower than the measured one.", "The remaining notes are on the crystal's structure and ground state.", "Without spin–orbit coupling, the gap in r²SCAN+rVV10 of a compound of Pb, Bi or Po can be far wider than the real one, as it is in PbTe and Bi₂Te₃.", "With spin–orbit coupling a gap in r²SCAN+rVV10 is usually too narrow, so it needn't be nearer the real one than the gap without."], "caution": "Some of these results are doubtful; see the notes after them.", "structure": {"cell": {"a": 7.323, "c": 12.894}, "sites": [["Tl", "2b", 0, 0, 0], ["Pb", "2c", "1/3", "2/3", 0.25], ["Bi", "2d", "2/3", "1/3", 0.25], ["Cl", "12i", 0.018, 0.3763, 0.6281]], "relaxed_in": "r²SCAN+rVV10", "starting_structure": "a calculated one from the Alexandria database"}, "values": {"refractive_index_at_long_wavelengths": 1.99, "electronic_permittivity": 3.97, "refractive_index_at_589_nm": 2.07, "refractive_index_at_589_nm_by_polarisation": {"across c": 2.08, "along c": 2.05}, "birefringence_at_long_wavelengths": 0.033, "birefringence_at_589_nm": 0.034, "abbe_number": 18, "onset_of_direct_absorption_at_1_per_μm_eV": 3.79, "onset_above_band_gap_eV": 0.1, "onset_of_direct_absorption_at_10_per_μm_eV": 4.49, "direct_absorption_at_589_nm_per_μm": 0, "efficiency_of_an_ideal_solar_cell_0.5_μm_thick_by_direct_absorption_percent": 0.3}, "ground_state": {"method": "r²SCAN+rVV10", "program": "dft", "energy_above_hull_meV_per_atom": 60, "magnetic_order": "none"}, "notes_on_the_results": {"notes": ["Every transition is moved up by 0.48 eV, which makes the least direct gap 3.69 eV, as in HSE06. That is also its band gap.", "The transition across r²SCAN+rVV10's least direct gap, at Γ, is allowed: its Kane energy 2|p|²/m is 1.30 eV, as a mean over polarisations (0.00 across c and 3.9 along c).", "Some polarisation reaches 1 per μm at 3.70 eV, and at 4.21 eV all of them do, a spread of 0.51 eV. By axis, it is first reached at 4.21 eV across c and 3.70 eV along c.", "Up to 11 eV, the mean ε₂, smoothed by 0.1 eV, has peaks of 4.3 at 5.0 eV and 8.8 at 6.1 eV.", "Spin–orbit coupling, which is left out, narrows the least direct gap by 0.87 eV, and may move the onsets by as much. A solar cell's efficiency could be far from this one."]}, "run_times": {"this_property": ["HSE06 single point with band energies (18 atoms, 12 k-points, bands at 3 k-points): 50 s on 16 vCPUs (Intel Xeon).", "r²SCAN+rVV10 single point with independent-particle optics (18 atoms, 48 k-points, 187 bands, k·p interpolation between the k-points): 1.7 min on 4 vCPUs (Intel Xeon).", "r²SCAN+rVV10 single point with independent-particle optics (18 atoms, 48 k-points, 1 k-point for the optics, 42 empty bands): 49 s on 4 vCPUs (Intel Xeon).", "Together these used 23 vCPU-minutes."]}}